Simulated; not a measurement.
{"formula": "ZrZn", "space_group": "Pm-3m", "property": "surface energy and work function", "of": {"face": "(1 1 1)", "termination": "half a plane of Zn, with Zr at 0.96 Å beneath it as cut"}, "method": {"name": "r²SCAN on a slab", "program": "dft", "known_error": "In our r²SCAN tests, work functions were 0.2 eV too low on average and up to 0.7 (37 faces of 16 crystals), and five elements' mean surface energies within 21% of measurement; compounds' are untested."}, "notes": ["The surface stress is rough: in our test on one face of a metal, it went from 0.8 to 1.9 N/m with the mesh and the thickness.", "The cut leaves half of one plane on each side, and a face that ends in a whole plane can have very different values.", "The cut breaks 31.4 Zr–Zn (2.88 Å), 15.7 Zn–Zn (3.32 Å) and 15.7 Zr–Zr (3.32 Å) bonds per nm², for the two new faces together.", "The slab is bare and stoichiometric. A learned potential (PET-OMat) chose its cut and starting positions, from which r²SCAN relaxed it. A reconstruction may have been missed, and no other thickness was tried."], "values": {"surface_energy_J_per_m2": 1.94, "work_function_eV": 3.9, "tensile_surface_stress_averaged_over_directions_N_per_m": 1.4, "outer_atoms_move_out_from_slab_middle_A": {"Zn": -0.23}}, "structure": {"cell": {"a": 3.323}, "sites": [["Zr", "1a", 0, 0, 0], ["Zn", "1b", 0.5, 0.5, 0.5]], "relaxed_in": "r²SCAN", "starting_structure": "a measured one from the Crystallography Open Database", "slab": {"atoms": 32, "thickness_A": 15.3, "surface_cell": {"a": 4.7, "b": 8.14, "gamma": 90.0}}}, "ground_state": {"method": "r²SCAN", "program": "dft", "energy_above_hull_meV_per_atom": 0, "magnetic_order": "none"}, "notes_on_the_results": {"notes": ["Another cut of this face gives 1.98 J/m², as the mean of its two sides."]}, "run_times": {"this_property": ["The learned potential PET-OMat, first guess at the structure, which DFT may not use (2 atoms): 10 s on 4 vCPUs (Intel Xeon).", "The learned potential PET-OMat, screening and relaxations of candidate slabs, 3 runs (at most 112 atoms): from 21 s (1 face) to 45 s (7 faces) on 16 vCPUs (AMD EPYC), summing to 90 s.", "r²SCAN relaxation in a fixed cell, 4 runs (cell with vacuum): from 9 s (10 atoms, 121 k-points, 3 steps) to 37 s (32 atoms, 40 k-points, 5 steps) on 16 vCPUs (AMD EPYC), summing to 78 s.", "r²SCAN single point, 3 runs (cell with vacuum): from 9 s (16 atoms, 144 k-points) to 36 s (32 atoms, 84 k-points) on 16 vCPUs (AMD EPYC), summing to 61 s.", "r²SCAN single point, 5 runs: from 12 s (2 atoms, 5,780 k-points) to 38 s (4 atoms, 2,856 k-points) on 4 vCPUs (AMD EPYC), summing to 1.9 min.", "Together these used 69 vCPU-minutes.", "These runs were for 4 cuts of its faces together."]}}